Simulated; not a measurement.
{"material": "amorphous Mg₀.₈Nd₀.₂O₁.₁ on GaN", "family": "amorphous insulators on GaN and silicon carbide", "design": {"channel": "GaN", "host": "Mg", "guest": "Nd", "share": 0.2, "nitrogen": 0}, "what": "one cell of amorphous Mg₀.₈Nd₀.₂O₁.₁", "formula": "Mg48Nd12O66", "method": "Quenched from the melt with the learned potential PET-MAD, which also gave the vibrations, and relaxed with its cell in r²SCAN (our DFT code). The gap with vibrations is from one snapshot, so its difference from the gap at rest is noisy. A gap is at Γ. It passes over one filled level for every 20 anions, and up to as many empty ones that are spread over fewer than ten atoms. The optical permittivity is from r²SCAN in VASP.", "check_against_measurements": {"summary": "Barriers for holes were compared with 18 photoemission values from three groups, mostly of simple oxides on GaN. A change of insulator within one group's values was 0.63 eV off, against 1.03 eV for predicting no change, but among the metal oxides alone it was hardly better than predicting no change. Barriers for electrons failed the same check (1.6 eV off, no better than no change), and oxynitrides, the interface's own dipole and the other properties are unchecked.", "properties": {"barrier for holes": {"bar": "missed, with an error in a change of 0.63 eV, where 0.5 was allowed and predicting no change gives 1.03", "least_change_taken_as_resolved": "0.65 eV"}}, "failed": {"barrier for electrons": "an error in a change of 1.63 eV, against a bar of 0.50 and 1.60 for predicting no change"}}, "known_limit": "Against 12 measured cases on GaN and SiC, ten of this method's conduction edges were within about 0.8 eV, as often high as low. MgO's was about 3 eV too low, and that of an oxide of Al and Ti 1.5 eV too high. So a change in the barrier for electrons between insulators was no better than predicting none. Where our DFT code holds a lanthanide's 4f shell in the core, it uses pslibrary's PAW files with an added f projector. That projector was set by agreement with VASP, so a repeat in VASP isn't wholly independent.", "caveats": ["The learned potential treated Nd as La. DFT has Nd with its 4f shell in the core, so the edges leave out any 4f levels.", "By our own rule, a cell is partly crystallised if its cations' strongest Bragg peak is over half a perfect crystal's. Glassy ones have 0.15 to 0.4 of it, and some lie between.", "The hybrid's gaps of these glasses can miss those of real films by about 2 eV either way. Silica's is 9.9 eV against a measured 8.9 (Afanas'ev and Stesmans, 2000), and MgO's barriers on GaN are 2.3 eV for holes and 0.1 for electrons, against a measured 1.2 and 2.8 (Supardan and colleagues, 2019)."], "quench_ps": 13.8, "partly_crystallised": false, "density_g_cm3": 4.045, "optical_permittivity_zz": 3.225, "gap_ev": {"r2scan": 3.595, "hse06": 4.51, "dielectric_dependent_pbe0": 5.786, "dielectric_dependent_pbe0_with_vibrations": 5.61}, "cations": {"Mg": {"anions_around": 4.479, "median_bond_angstrom": 2.016}, "Nd": {"anions_around": 6.583, "median_bond_angstrom": 2.463}}, "largest_force_left_ev_angstrom": 0.036, "structure_from_learned_potential": {"lattice_angstrom": [[11.756, 0.0, 0.0], [0.0, 11.756, 0.0], [0.0, 0.0, 11.756]], "sites_fractional": [["O", 0.3144, 0.2384, 0.0067], ["Mg", 0.8455, 0.0112, 0.959], ["O", 0.5054, 0.2187, 0.3324], ["Mg", 0.9885, 0.4267, 0.6138], ["O", 0.3236, 0.8715, 0.5385], ["O", 0.8045, 0.0284, 0.4148], ["O", 0.877, 0.9665, 0.7993], ["O", 0.7719, 0.5268, 0.3345], ["Mg", 0.9186, 0.8234, 0.1123], ["Mg", 0.0172, 0.6182, 0.0189], ["O", 0.6415, 0.5814, 0.0866], ["O", 0.7206, 0.522, 0.6199], ["O", 0.5412, 0.6969, 0.2591], ["O", 0.5341, 0.055, 0.5099], ["Mg", 0.0346, 0.0672, 0.0892], ["O", 0.6771, 0.1034, 0.2177], ["Mg", 0.0003, 0.3277, 0.2656], ["O", 0.524, 0.7166, 0.4991], ["Mg", 0.4453, 0.3419, 0.7355], ["Mg", 0.166, 0.3272, 0.7623], ["Mg", 0.1279, 0.4422, 0.4209], ["Mg", 0.2522, 0.1257, 0.9042], ["Mg", 0.8817, 0.903, 0.3431], ["Mg", 0.6288, 0.9956, 0.0879], ["Mg", 0.4749, 0.8527, 0.2135], ["Mg", 0.0927, 0.1259, 0.3307], ["O", 0.1247, 0.6826, 0.9097], ["Mg", 0.6451, 0.0382, 0.3693], ["Mg", 0.8092, 0.5797, 0.4921], ["Mg", 0.262, 0.6266, 0.9949], ["O", 0.4503, 0.018, 0.1492], ["O", 0.9068, 0.2853, 0.6138], ["O", 0.1691, 0.0695, 0.4868], ["O", 0.786, 0.7368, 0.7595], ["Mg", 0.1879, 0.2356, 0.5215], ["O", 0.055, 0.7224, 0.1532], ["O", 0.8729, 0.1271, 0.0681], ["O", 0.5017, 0.3342, 0.8953], ["O", 0.9408, 0.4652, 0.0278], ["Mg", 0.5828, 0.4729, 0.5229], ["Nd", 0.4919, 0.22, 0.1178], ["O", 0.9895, 0.0078, 0.2554], ["O", 0.6578, 0.3435, 0.0982], ["O", 0.3026, 0.4147, 0.7838], ["Mg", 0.2175, 0.7463, 0.1821], ["Mg", 0.7501, 0.2255, 0.0114], ["Mg", 0.2841, 0.9697, 0.1251], ["Mg", 0.2871, 0.4723, 0.6021], ["O", 0.1462, 0.3775, 0.6022], ["Mg", 0.6284, 0.5598, 0.2557], ["O", 0.3558, 0.2418, 0.5105], ["O", 0.7584, 0.7405, 0.503], ["O", 0.2463, 0.8937, 0.7854], ["Nd", 0.6883, 0.3222, 0.3067], ["O", 0.2914, 0.4752, 0.4328], ["Nd", 0.9626, 0.6354, 0.3007], ["O", 0.9835, 0.913, 0.9926], ["O", 0.6527, 0.3147, 0.5062], ["Nd", 0.9574, 0.1465, 0.7594], ["Mg", 0.3367, 0.3961, 0.9533], ["O", 0.0699, 0.2398, 0.1422], ["Mg", 0.2838, 0.7705, 0.6777], ["Mg", 0.8475, 0.8142, 0.8931], ["Mg", 0.7924, 0.5383, 0.0258], ["O", 0.8664, 0.2465, 0.3305], ["O", 0.0305, 0.7573, 0.6609], ["Nd", 0.377, 0.6466, 0.3815], ["O", 0.7488, 0.8952, 0.0184], ["Mg", 0.2315, 0.2244, 0.1508], ["O", 0.9615, 0.511, 0.7556], ["O", 0.3977, 0.0619, 0.8447], ["O", 0.4198, 0.7204, 0.7658], ["O", 0.9831, 0.8103, 0.4334], ["O", 0.8195, 0.2516, 0.8587], ["O", 0.0474, 0.3012, 0.8707], ["Mg", 0.2344, 0.474, 0.1906], ["O", 0.5631, 0.899, 0.6808], ["O", 0.0779, 0.4767, 0.2625], ["O", 0.4672, 0.484, 0.647], ["Mg", 0.4949, 0.8842, 0.5205], ["Mg", 0.8384, 0.1772, 0.4955], ["Nd", 0.427, 0.8705, 0.8979], ["O", 0.3218, 0.6182, 0.172], ["Mg", 0.0822, 0.6338, 0.7604], ["O", 0.7711, 0.1191, 0.6417], ["O", 0.3094, 0.8597, 0.2656], ["O", 0.7392, 0.4793, 0.875], ["O", 0.2172, 0.62, 0.6479], ["Nd", 0.3099, 0.0386, 0.6632], ["Mg", 0.5935, 0.4534, 0.9697], ["Mg", 0.8447, 0.1068, 0.2348], ["O", 0.3326, 0.3396, 0.2146], ["Mg", 0.6243, 0.0495, 0.653], ["Mg", 0.0723, 0.36, 0.0246], ["Mg", 0.8103, 0.5758, 0.7585], ["Mg", 0.5196, 0.1685, 0.8611], ["O", 0.1721, 0.69, 0.3862], ["O", 0.5286, 0.4702, 0.3615], ["O", 0.1847, 0.1613, 0.7447], ["Mg", 0.5189, 0.2175, 0.5227], ["Mg", 0.6986, 0.7538, 0.0945], ["Nd", 0.1602, 0.8878, 0.4038], ["O", 0.6198, 0.1207, 0.9784], ["Mg", 0.4793, 0.647, 0.0939], ["O", 0.1793, 0.0274, 0.0099], ["O", 0.1012, 0.2793, 0.3888], ["Nd", 0.876, 0.8578, 0.6187], ["Nd", 0.3841, 0.0643, 0.3582], ["O", 0.5395, 0.2046, 0.6975], ["Mg", 0.9099, 0.3976, 0.8759], ["Mg", 0.3936, 0.3559, 0.3672], ["O", 0.4208, 0.5564, 0.9551], ["O", 0.9838, 0.542, 0.4907], ["Nd", 0.6033, 0.7059, 0.674], ["Mg", 0.3908, 0.5621, 0.7866], ["O", 0.8584, 0.6913, 0.0149], ["O", 0.2303, 0.0851, 0.2435], ["Mg", 0.6482, 0.7672, 0.3767], ["Mg", 0.0887, 0.6703, 0.5333], ["Mg", 0.1424, 0.8663, 0.9325], ["O", 0.5362, 0.8092, 0.0612], ["O", 0.2802, 0.8114, 0.0316], ["O", 0.5494, 0.9057, 0.3541], ["Nd", 0.7207, 0.3161, 0.6999], ["O", 0.8038, 0.7928, 0.2407], ["O", 0.1982, 0.4699, 0.0268]]}, "structure_after_r2scan": {"lattice_angstrom": [[11.481, -0.147, 0.129], [-0.147, 12.273, -0.196], [0.129, -0.196, 11.525]], "sites_fractional": [["O", 0.3425, 0.2186, 0.9893], ["Mg", 0.8915, 0.9779, 0.9516], ["O", 0.5159, 0.1821, 0.3418], ["Mg", 0.973, 0.4244, 0.6109], ["O", 0.3046, 0.844, 0.5268], ["O", 0.7822, 0.0687, 0.3959], ["O", 0.9141, 0.9827, 0.7874], ["O", 0.784, 0.5341, 0.3214], ["Mg", 0.9167, 0.8395, 0.141], ["Mg", 0.0082, 0.6703, 0.0201], ["O", 0.6277, 0.5518, 0.1026], ["O", 0.726, 0.5219, 0.6186], ["O", 0.5566, 0.7131, 0.2524], ["O", 0.4572, 0.0471, 0.5415], ["Mg", 0.0486, 0.1006, 0.0944], ["O", 0.6826, 0.1081, 0.1768], ["Mg", 0.0143, 0.3154, 0.2743], ["O", 0.5153, 0.7308, 0.4895], ["Mg", 0.4327, 0.3388, 0.7079], ["Mg", 0.1552, 0.3407, 0.757], ["Mg", 0.1334, 0.4287, 0.4276], ["Mg", 0.2338, 0.1395, 0.8799], ["Mg", 0.8724, 0.9427, 0.3681], ["Mg", 0.6289, 0.9932, 0.0596], ["Mg", 0.4732, 0.8543, 0.2], ["Mg", 0.1164, 0.1207, 0.3288], ["O", 0.1477, 0.6471, 0.9282], ["Mg", 0.634, 0.0565, 0.328], ["Mg", 0.8123, 0.5868, 0.4883], ["Mg", 0.2632, 0.5706, 0.007], ["O", 0.4574, 0.0076, 0.1396], ["O", 0.8921, 0.2883, 0.6202], ["O", 0.2041, 0.064, 0.4622], ["O", 0.7686, 0.7225, 0.7799], ["Mg", 0.1989, 0.2353, 0.5374], ["O", 0.0568, 0.7462, 0.1755], ["O", 0.888, 0.1086, 0.0485], ["O", 0.5175, 0.3395, 0.8708], ["O", 0.9536, 0.4961, 0.0485], ["Mg", 0.5948, 0.4539, 0.5323], ["Nd", 0.5017, 0.2013, 0.1319], ["O", 0.9942, 0.0177, 0.251], ["O", 0.6586, 0.3214, 0.099], ["O", 0.3014, 0.4117, 0.7859], ["Mg", 0.2277, 0.7657, 0.1455], ["Mg", 0.7467, 0.1956, 0.0117], ["Mg", 0.2892, 0.0075, 0.0784], ["Mg", 0.3002, 0.4685, 0.5881], ["O", 0.1417, 0.387, 0.5949], ["Mg", 0.6246, 0.5711, 0.2705], ["O", 0.3692, 0.3032, 0.5352], ["O", 0.7582, 0.7389, 0.5131], ["O", 0.2419, 0.871, 0.7722], ["Nd", 0.6987, 0.3433, 0.2989], ["O", 0.2944, 0.4931, 0.4076], ["Nd", 0.9828, 0.5985, 0.2794], ["O", 0.9803, 0.8362, 0.9685], ["O", 0.6571, 0.3017, 0.506], ["Nd", 0.9394, 0.1634, 0.7606], ["Mg", 0.3609, 0.3796, 0.944], ["O", 0.0776, 0.2511, 0.1362], ["Mg", 0.2892, 0.7521, 0.6709], ["Mg", 0.8158, 0.7785, 0.9272], ["Mg", 0.79, 0.5421, 0.0491], ["O", 0.8645, 0.2604, 0.314], ["O", 0.0239, 0.7242, 0.6733], ["Nd", 0.3592, 0.6787, 0.3785], ["O", 0.7609, 0.8969, 0.0293], ["Mg", 0.2463, 0.2562, 0.1351], ["O", 0.9637, 0.5052, 0.7605], ["O", 0.3758, 0.0516, 0.8269], ["O", 0.4244, 0.7108, 0.7656], ["O", 0.9725, 0.9019, 0.4865], ["O", 0.8125, 0.2638, 0.8712], ["O", 0.0481, 0.312, 0.8814], ["Mg", 0.2676, 0.4715, 0.2174], ["O", 0.5585, 0.8933, 0.6849], ["O", 0.096, 0.4574, 0.264], ["O", 0.4744, 0.4916, 0.6472], ["Mg", 0.4832, 0.8863, 0.5247], ["Mg", 0.8011, 0.1941, 0.5059], ["Nd", 0.4296, 0.8693, 0.8766], ["O", 0.3177, 0.6272, 0.1659], ["Mg", 0.0931, 0.6157, 0.7734], ["O", 0.7471, 0.1264, 0.6585], ["O", 0.3114, 0.8478, 0.272], ["O", 0.7494, 0.4814, 0.8907], ["O", 0.2251, 0.6056, 0.6471], ["Nd", 0.2827, 0.0144, 0.6527], ["Mg", 0.6034, 0.4352, 0.9795], ["Mg", 0.8461, 0.1155, 0.2273], ["O", 0.3684, 0.337, 0.2187], ["Mg", 0.5955, 0.0513, 0.6731], ["Mg", 0.0722, 0.3788, 0.0384], ["Mg", 0.8084, 0.5692, 0.7621], ["Mg", 0.4829, 0.175, 0.8657], ["O", 0.1424, 0.6882, 0.3968], ["O", 0.5487, 0.4657, 0.372], ["O", 0.178, 0.1767, 0.7134], ["Mg", 0.5091, 0.2048, 0.5205], ["Mg", 0.6922, 0.7709, 0.1323], ["Nd", 0.1405, 0.8711, 0.3997], ["O", 0.602, 0.1115, 0.955], ["Mg", 0.4887, 0.6416, 0.0801], ["O", 0.1484, 0.0373, 0.975], ["O", 0.1174, 0.2679, 0.3932], ["Nd", 0.8854, 0.8424, 0.6519], ["Nd", 0.3752, 0.0383, 0.3463], ["O", 0.5242, 0.2035, 0.696], ["Mg", 0.9075, 0.4061, 0.8884], ["Mg", 0.4062, 0.3697, 0.3777], ["O", 0.4251, 0.542, 0.9547], ["O", 0.9796, 0.5304, 0.4825], ["Nd", 0.6017, 0.6992, 0.6592], ["Mg", 0.395, 0.5565, 0.7888], ["O", 0.8355, 0.6927, 0.0668], ["O", 0.2432, 0.1046, 0.2097], ["Mg", 0.6552, 0.7891, 0.3822], ["Mg", 0.0913, 0.6413, 0.5467], ["Mg", 0.1423, 0.8771, 0.9145], ["O", 0.5384, 0.8004, 0.0446], ["O", 0.2785, 0.8561, 0.0189], ["O", 0.5454, 0.9209, 0.3557], ["Nd", 0.6981, 0.3086, 0.7245], ["O", 0.7907, 0.8327, 0.2681], ["O", 0.2327, 0.4223, 0.0534]]}, "run_times": ["r²SCAN and HSE06 on the channel's crystal in our DFT code (4 atoms): 11 s on 16 vCPUs (Intel Xeon).", "melt, quench and vibrations of the glass with PET-MAD, 6 runs (126 atoms): 2,586 to 3,061 s each on 4 vCPUs (AMD EPYC).", "r²SCAN relaxation of the glass in our DFT code, 6 runs (126 atoms): 118 to 537 s each on 16 vCPUs (AMD EPYC, Intel Xeon).", "levels of the glass in our DFT code, once with HSE06 and twice with dielectric-dependent PBE0, 6 runs (126 atoms): 333 to 636 s each on 16 vCPUs (AMD EPYC, Intel Xeon).", "melt and quench of the insulator on the channel with PET-MAD, 10 runs (303 atoms): 688 to 2,067 s each on 16 vCPUs (AMD EPYC, Intel Xeon).", "r²SCAN relaxation of the stack in our DFT code, 10 runs (393 atoms): 474 to 1,076 s each on 16 vCPUs (AMD EPYC, Intel Xeon)."]}